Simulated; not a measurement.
{"formula": "V3Ge", "space_group": "Pm-3n", "property": "the elastic constants, and the bulk, shear and Young's moduli", "method": {"name": "small strains, starting from the crystal as relaxed in r²SCAN+D4", "program": "our DFT code", "run_in": "r²SCAN+D4", "as_run": ["Our DFT code strained the relaxed crystal, in r²SCAN+D4."], "in_general": "The cell is strained slightly along each independent direction, its atoms are relaxed, and the elastic constants are read from the stresses, in the ground state's own method and magnetic order. The moduli are Hill's means for a dense polycrystal at 0 K. They say how a perfect crystal gives at first, and nothing of when it yields or breaks. Our DFT code, VASP or ABINIT gives the forces and stresses, and our own scripts fit the constants to them. Outside our DFT code they also relax the atoms, and they correct VASP's stress for its cutoff."}, "notes": ["Our DFT code strained the relaxed crystal, in r²SCAN+D4."], "structure": {"cell": {"a": 4.725}, "sites": [["V", "6c", 0.25, 0, 0.5], ["Ge", "2a", 0, 0, 0]], "relaxed_in": "r²SCAN+D4", "starting_structure": "a measured one from the Crystallography Open Database"}, "values": {"bulk_modulus_in_GPa": 200, "shear_modulus_in_GPa": 67, "Young's_modulus_in_GPa": 181}, "notes_on_the_results": {"notes": ["Elastic constants in GPa (atoms relaxed under strains of about 2%): C₁₁ = 299, C₁₂ = 151, C₄₄ = 62.7.", "A polycrystal, by Hill's mean: bulk modulus 200 GPa, shear modulus 67.0 GPa, Young's modulus 181 GPa, Poisson's ratio 0.35.", "A scan of these strained cells with the program dftd4 found no sharp step in D4."]}, "run_times": {"this_calculation": ["Our DFT code, r²SCAN+D4 relaxation in a fixed cell for the elastic constants, 3 runs (8 atoms, 14×14×14 k-mesh, spin-polarised): from 25 s (1 step) to 8.0 min (5 steps) on 16 vCPUs (AMD EPYC), summing to 14 min.", "dftd4, D4 dispersion coefficients under strain (8 atoms): 1 s on 4 vCPUs (Intel Xeon).", "Together these used 3.8 vCPU-hours."]}}